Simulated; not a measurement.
{"formula": "MgNiGe", "space_group": "Pnma", "property": "optical response and colour of a metal", "method": {"name": "r²SCAN", "program": "dft", "known_error": "In our tests on 21 metals, its reflectance near 633 nm missed the measured one by 4 percentage points in the median, but by 19 to 28 in copper, TiN and AuAl₂, and in an earlier test by 38 in VN."}, "notes": ["The spectrum is that of independent particles, without local fields or spin–orbit coupling. The free electrons' damping isn't calculated, but taken as 0.1 eV. The transitions between bands are smeared by 0.1 eV, and their lifetimes, which would smooth peaks and dips, are left out.", "A reflectance is a flat surface's at normal incidence, and the colour is that of its mirror reflection in daylight. They and ε are means over polarisations. The film is free-standing and has that mean ε, and the sunlight is AM1.5G. The sphere is far smaller than the wavelength, and a value for a range is a mean over photon energy. The dip is the lowest clear local minimum from 390 to 750 nm, and its place is only rough.", "The lowest plasmon is taken as the first energy at which ε₁ rises through zero with an ε₂ under 2, or under 5 if that zero is sharp. The strongest peak of energy loss can lie far higher. Over 8 eV ε₁ often grazes zero, so the plasmon can be many eV wide, and another zero could have counted. Its energy hasn't been tested against measurement."], "structure": {"cell": {"a": 6.45, "b": 4.044, "c": 6.878}, "sites": [["Mg", "4c", 0.0036, 0.25, 0.1886], ["Ni", "4c", 0.3464, 0.25, 0.9444], ["Ge", "4c", 0.2094, 0.25, 0.6175]], "relaxed_in": "r²SCAN", "starting_structure": "a measured one from the Crystallography Open Database"}, "values": {"unscreened_plasma_energy_of_free_electrons_eV": 4.61, "least_unscreened_plasma_energy_over_polarisations_eV": 3.52, "polarisation_of_plasmon_and_onset": "along b", "lowest_plasmon_eV": 16.74, "interband_onset_eV": null, "reflectance_percent": {"450 nm": 42, "550 nm": 51, "633 nm": 59, "650 nm": 59}, "permittivity_at_633_nm": {"ε1": -6.1, "ε2": 15}, "dip_in_reflectance": {"wavelength_nm": 420, "reflectance_percent": 40}, "interband_ε2": {"0.5 eV": 45, "0.75 eV": 46, "1 eV": 45, "1.25 eV": 33, "1.5 eV": 22, "2 eV": 14, "3 eV": 9.9, "5 eV": 7.1}, "plasmonic_quality_−ε1/ε2_at_633_nm": 0.41, "colour_CIELAB": {"L*": 77, "a*": 3, "b*": 10, "C*": 11}, "sunlight_absorbed_by_an_opaque_piece_percent": 39, "daylight_through_a_10_nm_film_percent": 35, "width_of_hyperbolic_range_eV": 0.0, "absorption_of_a_small_sphere_in_water_um2_per_um3": {"400 to 700 nm": 20, "700 to 1350 nm": 4.9}, "mean_interband_ε2_from_800_to_2500_nm": 38}, "ground_state": {"method": "r²SCAN", "program": "dft", "energy_above_hull_meV_per_atom": 0, "magnetic_order": "none"}, "notes_on_the_results": {"notes": ["The free electrons' plasma energy is 4.61 eV (3.5 along a, 5.6 along b and 4.5 along c). The plasmon is given for light polarised along b, where the crystal conducts best. That polarisation's ε₁ first rises through zero at 2.54 eV, but with an ε₂ of 7.8 that is too damped to count as a plasmon. The lowest zero that is sharp, or has little loss, is the plasmon at 16.74 eV.", "Up to 8 eV, the mean ε₂ of the transitions between bands has a local peak of 14 at 3.5 eV. For light polarised along b, the ε₂ of the transitions between bands is already over 1 at 0.3 eV, the lowest energy that is looked at, so no onset is given. A clear window, in which it stays under 1 just above the plasmon, is looked for only where the plasmon lies under 5 eV.", "At 633 nm, by axis, ε is −2.3 + 16i along a, −6.3 + 12i along b and −9.7 + 16i along c. Depending on the polarisation, it reflects 53% along a, 58% along b and 65% along c, a contrast of 11 points by the unrounded values.", "The absorption of a small sphere of it in water has no strong, clear peak between 0.5 and 5 eV, but rises to 71 μm² per μm³ by 5 eV. The sphere's plasmon needs ε₁ near −3.5 and a small ε₂.", "From 2.23 eV to 3.37 eV, ε₁ is negative for one polarisation and positive for another, and that is the widest of several such stretches. But to count as hyperbolic it has to be larger in size than ε₂ in both, and no such range is 0.05 eV wide. Within that stretch it comes nearest at 2.40 eV, where ε is 3.8 + 14i along a, −1.7 + 8.4i along b and −4.4 + 10i along c."]}, "run_times": {"this_property": ["r²SCAN single point with independent-particle optics (12 atoms, 320 k-points, 75 empty bands): 34 min on 4 vCPUs (AMD EPYC)."]}}